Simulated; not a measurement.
{"formula": "Fe2P2O7", "space_group": "P-1", "property": "a calculation that gave no result", "of": {"calculation": "a core-hole calculation", "settings": {"element": "O", "functional": "hse06"}}, "method": {"name": "a core-hole calculation in HSE06, for the crystal as relaxed in r²SCAN+U (U = 2.5 eV on Fe)", "program": "dft"}, "notes": ["The remaining notes are on the crystal's structure and ground state.", "In our tests on oxides, the gap in r²SCAN with a U missed measured ones by 0.5 eV on average, and was about as often too wide as too narrow.", "r²SCAN+U can choose the wrong magnetic order, or give one to a crystal that really has none."], "structure": {"cell": {"a": 4.503, "b": 5.253, "c": 5.525, "alpha": 103.7, "beta": 97.93, "gamma": 99.09}, "sites": [["Fe", "2i", 0.4826, 0.318, 0.6991], ["P", "2i", 0.0914, 0.784, 0.7868], ["O", "1a", 0, 0, 0], ["O", "2i", 0.2126, 0.3812, 0.3698], ["O", "2i", 0.2757, 0.9351, 0.6355], ["O", "2i", 0.2786, 0.6223, 0.9195]], "relaxed_in": "r²SCAN+U (U = 2.5 eV on Fe)", "starting_structure": "a measured one from the Crystallography Open Database"}, "ground_state": {"method": "r²SCAN+U", "program": "dft", "energy_above_hull_meV_per_atom": 0, "magnetic_order": "antiferromagnetic"}, "notes_on_the_results": {"notes": ["The electrons did not reach self-consistency."]}, "run_times": {"this_calculation": ["HSE06 single point (22 atoms, 32 k-points, spin-polarised): 7.0 min on 16 vCPUs (AMD EPYC).", "PBEsol+U DFPT permittivity and Born charges with their ground state (22 atoms, 40 k-points, spin-polarised): 3.8 min on 16 vCPUs (AMD EPYC).", "pydefect, image-charge correction: 2 s on 4 vCPUs (AMD EPYC).", "HSE06 ΔSCF core-level binding energy from a ground state and a core-hole run, with its SCF unconverged (88 atoms, 8 k-points, spin-polarised): 59 min on 32 vCPUs (Intel Xeon).", "Together these used 35 vCPU-hours."]}}